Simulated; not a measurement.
{"formula": "VNiGa2", "space_group": "P4/mmm", "property": "orbital make-up of the electronic states", "method": {"name": "r²SCAN, with Löwdin's projections of the states", "program": "our DFT code", "known_error": "In our tests on 61 crystals, our DFT code and VASP agreed within 0.05 eV on a centre and 1 point on a share nine times in ten, but another choice of orbitals often changes a share by 10 to 60% of itself, and typically moves a centre by 0.1 eV, or by 0.3 for an early metal's d and 0.7 for a metal's p."}, "notes": ["Our DFT code projects the states on free atoms' orbitals, made orthogonal by Löwdin's method, and our own script averages over energy, so counts and shares are approximate.", "A shell's centre is the mean energy of the middle 80% of its filled states, over all its element's atoms, and its marks are the means around their 10% and 90% points. Its count includes its share of the bonds, so a formally empty shell has one too.", "Energies are from the Fermi level, and states are counted down to −12 eV, or −17 for V 3d, Ga 4s and Ga 4p. A shell may have gaps between its marks, so its centre is a mean and needn't be a level. Weight in a distant band can pull a mark far out, and the centre too.", "Densities of states are of both spins, and are converged to about 5%, except beside narrow peaks and in dips. Those at the Fermi level are averaged over about 0.1 eV, so beside a steep edge they take in its tail.", "The rest of the states lies in shells that aren't named, such as most elements' outer s, or in no orbital, as between the atoms. Most metals' empty p shells aren't projected on, so their neighbours' counts and shares take in part of that weight."], "caution": "The crystal's structure or ground state is in some doubt; see the notes after the results.", "values": {"filled_shells": {"V 3d": {"electrons_per_atom": 4.0, "centre_eV": -1.87, "lower_mark_eV": -4.3, "upper_mark_eV": -0.6}, "Ni 3d": {"electrons_per_atom": 8.9, "centre_eV": -2.15, "lower_mark_eV": -3.8, "upper_mark_eV": -1.0}, "Ga 4s": {"electrons_per_atom": 1.0, "centre_eV": -7.66, "lower_mark_eV": -10.8, "upper_mark_eV": -3.9}, "Ga 4p": {"electrons_per_atom": 2.4, "centre_eV": -4.32, "lower_mark_eV": -9.0, "upper_mark_eV": -1.2}}, "states_at_the_fermi_level_per_eV_per_atom": 0.33, "mean_states_per_eV_per_atom_in_ranges_from_the_fermi_level": {"−1.5 to 0 eV": 0.78, "−0.3 to 0 eV": 0.36, "0 to 0.3 eV": 0.31, "0 to 1.5 eV": 0.55}, "shares_at_the_fermi_level_percent": {"V 3d": 42, "Ni 3d": 29, "Ga 4p": 24, "Ga 4s": 2, "the rest": 4}, "states_at_the_fermi_level_per_eV_per_atom_of_its_element": {"V 3d": 0.55, "Ni 3d": 0.38, "Ga 4s": 0.014, "Ga 4p": 0.16}}, "structure": {"cell": {"a": 2.689, "c": 7.216}, "sites": [["V", "1a", 0, 0, 0], ["Ni", "1b", 0, 0, 0.5], ["Ga", "2h", 0.5, 0.5, 0.2737]], "relaxed_in": "r²SCAN", "starting_structure": "a calculated one from the Alexandria database"}, "ground_state": {"method": "r²SCAN", "program": "our DFT code", "energy_above_hull_meV_per_atom": 40, "magnetic_order": "antiferromagnetic"}, "notes_on_the_results": {"notes": ["Within 1.5 eV of the Fermi level the density of states, per eV and atom and averaged over about 0.1 eV, is highest (1.87) at the lower end of that range. Within 1.5 eV of the Fermi level it is lowest (0.29) at +0.30 eV.", "The remaining notes are on the crystal's structure and ground state.", "Only some starts reach its moments, and DFT often gives such a metal moments that the real one lacks, so this one's may not be real."]}, "run_times": {"this_property": ["Our DFT code, r²SCAN single point with density of states (8 atoms, 405 k-points, 2,601-point k-mesh for the density of states, spin-polarised): 16 s on 16 vCPUs (AMD EPYC)."]}}